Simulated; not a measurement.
{"formula": "Rb3(AsF6)F", "space_group": "P4/mbm", "property": "relaxed structure and formation energy", "method": {"name": "r²SCAN", "program": "dft", "known_error": "On oxides and halides in our tests, it missed measured formation enthalpies by 0.07 eV per atom and volumes by 1% on average. Its competing phases and elements may have used any of our builds. Put on one zero, their energies agreed within 0.13 meV per atom in nine of ten, but about one magnetic run in fifty ended in another state."}, "notes": ["A learned potential took the relaxation's first steps, and DFT finished it. No distortion of lower symmetry was looked for, except any that an order of spins or orbitals brings, so the crystal may be unstable against one.", "The hull is built from a list of measured and predicted phases of these elements, in the same method. Most of those were relaxed by a learned potential and then loosely by DFT, which in a few left the potential's cell as it was.", "A label such as Rb1 counts that element's sites, in the structure's order.", "The formation energy is relative to bcc Rb, black As (not its usual form) and F₂ molecules.", "Our list of phases has no other structure of this formula, so none was compared.", "Its gap is called direct or indirect in the zone of the magnetic cell, which is twice as large as the crystal's primitive cell and folds its bands.", "r²SCAN can choose the wrong magnetic order, or give one to a crystal that really has none."], "caution": "Some of these results are doubtful; see the notes after them.", "values": {"formation_energy_eV_per_atom": -2.643, "energy_above_hull_meV_per_atom": 83, "cohesive_energy_eV_per_atom": 3.67, "band_gap_eV": 0.89, "gap_is_direct": true, "least_direct_gap_eV": 0.89, "density_g_per_cm3": 3.93, "volume_Å3_per_atom": 17.82, "magnetic_order": "antiferromagnetic", "kind_of_order_is_decided_in_this_method": true, "net_moment_μB_per_formula_unit": 0.0, "dimensions_of_bonding": 3, "is_polar": false, "nearest_neighbours_Å": {"As–F": 1.89, "Rb–F": 2.77}, "neighbours": {"Rb1": "6 F (2 at 2.99 and 4 at 3.03 Å) [RbF₆ octahedron; 8 more F at 3.53 Å]", "Rb2": "10 F at 2.77 to 3.01 Å", "As": "6 F at 1.89 Å [AsF₆ octahedron]", "F1": "6 Rb (4 at 2.95 and 2 at 2.99 Å)", "F2": "1 As at 1.89 Å and 4 Rb (2 at 3.00 and 2 at 3.03 Å)", "F3": "1 As at 1.89 Å and 3 Rb (1 at 2.77 and 2 at 3.01 Å)"}, "lowest_mixture_of_other_formulas": [{"formula": "Rb2AsF5", "space_group": "Cmcm", "share_of_atoms": 0.364, "formation_energy_eV_per_atom": -2.688, "structure_is_by_analogy": true}, {"formula": "RbAsF6", "space_group": "R-3", "share_of_atoms": 0.364, "formation_energy_eV_per_atom": -2.654, "structure_is_from": "the Materials Project"}, {"formula": "RbF", "space_group": "Fm-3m", "share_of_atoms": 0.273, "formation_energy_eV_per_atom": -2.87, "structure_is_from": "the Materials Project"}], "energy_above_that_mixture_meV_per_atom": 83}, "structure": {"cell": {"a": 8.103, "c": 5.972}, "sites": [["Rb", "2a", 0, 0, 0], ["Rb", "4h", 0.1892, 0.6892, 0.5], ["As", "2d", 0, 0.5, 0], ["F", "2b", 0, 0, 0.5], ["F", "4g", 0.1649, 0.6649, 0], ["F", "8k", 0.3856, 0.8856, 0.2286]], "relaxed_in": "r²SCAN", "before_relaxation": {"source": "a calculated one from the Alexandria database", "space_group": "P4/mbm", "cell": {"a": 8.311, "c": 6.066}, "sites": [["Rb", "2a", 0, 0, 0], ["Rb", "4h", 0.1917, 0.6917, 0.5], ["As", "2d", 0, 0.5, 0], ["F", "2b", 0, 0, 0.5], ["F", "4g", 0.1634, 0.6634, 0], ["F", "8k", 0.3868, 0.8868, 0.2287]]}}, "notes_on_the_results": {"notes": ["Where a spin is spread over several atoms, as here, the gap in r²SCAN was typically about half of HSE06's in our tests."]}, "run_times": {"relaxation_and_ground_state": ["The learned potential PET-MAD, first guess at the structure, which DFT may not use (22 atoms): 9 s on 4 vCPUs (AMD EPYC).", "r²SCAN single point, 7 runs (22 atoms): from 16 s (45 k-points, light settings) to 37 s (64 k-points, spin-polarised, light settings) on 4 vCPUs (Intel Xeon), summing to 3.2 min.", "r²SCAN single point, 7 runs (spin-polarised): from 11 s (44 atoms, 3×3×3 k-mesh, light settings) to 31 s (44 atoms, 64 k-points) on 16 vCPUs (Intel Xeon), summing to 2.6 min.", "r²SCAN relaxation (22 atoms, 48 k-points, spin-polarised, 5 steps): 16 s on 16 vCPUs (Intel Xeon).", "r²SCAN single point with band energies, 2 runs (44 atoms, 64 k-points, spin-polarised): 43 s (bands at 3 k-points) and 56 s (bands at 42 k-points) on 16 vCPUs (Intel Xeon).", "Together these used 86 vCPU-minutes."]}}